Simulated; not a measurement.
{"formula": "Pd3Si", "space_group": "Pnma", "property": "relaxed structure and ground state", "method": {"name": "optB86b-vdW", "program": "VASP 6.6.1", "in_general": "The crystal is relaxed with density functional theory in VASP, a plane-wave PAW code, using optB86b-vdW, a nonlocal van der Waals functional, with spin. DFT starts from a learned potential's guess (PET-MAD or PET-OMat) where that lies near the starting structure, and from the starting structure too where the guess goes far. A few collinear magnetic orders are tried wherever a moment survives, and the relaxation keeps the starting symmetry unless such an order lowers it. All this is at 0 K, for perfectly ordered crystals, without zero-point energy, spin–orbit coupling or a Hubbard U. VASP gives the energies, forces and stresses, and our own optimiser moves the atoms and the cell, with the stress corrected for the finite cutoff."}, "values": {"volume_Å3_per_atom": 14.53, "density_g_per_cm3": 9.92, "formation_energy_eV_per_atom": -0.592, "band_gap_eV": 0.0, "magnetic_order": "none"}, "structure": {"cell": {"a": 5.778, "b": 7.586, "c": 5.305}, "sites": [["Pd", "4c", 0.005, 0.25, 0.0949], ["Pd", "8d", 0.1815, 0.0503, 0.6788], ["Si", "4c", 0.3983, 0.25, 0.971]], "relaxed_in": "optB86b-vdW", "starting_structure": "a calculated one from the Materials Project", "before_relaxation": {"space_group": "Pnma", "cell": {"a": 5.823, "b": 7.556, "c": 5.292}, "sites": [["Pd", "4c", 0.0054, 0.25, 0.0965], ["Pd", "8d", 0.1783, 0.0521, 0.6769], ["Si", "4c", 0.394, 0.25, 0.9701]]}}, "notes_on_the_results": {"notes": ["Relaxed Pd₃Si: space group Pnma, 16 atoms in the primitive cell, 14.53 Å³ per atom, 9.92 g/cm³", "Neighbours: Pd1 has 2 Si at 2.37 and 2.38 Å (121° apart) and 8 Pd at 2.79 to 2.94 Å. Pd2 has 3 Si (1 at 2.37, 1 at 2.50 and 1 at 2.57 Å) and 10 Pd at 2.79 to 3.03 Å. Si has 8 Pd at 2.37 to 2.57 Å. The shortest Si–Si distance is 3.72 Å.", "DFT ends in this structure both from the starting structure and from a learned potential's guess.", "Formation energy: −0.592 eV per atom, from fcc Pd (space group Fm-3m, ferromagnetic in optB86b-vdW, unlike the real metal) and Si (space group Fd-3m).", "Magnetism: no moments. No lower state came from starting with parallel spins.", "Band gap (optB86b-vdW): none, as the valence and conduction bands overlap, by at least 0.69 eV. The density of states at the Fermi level, averaged over about 0.1 eV, is 0.21 per eV per atom."]}, "run_times": {"this_calculation": ["VASP, optB86b-vdW single point, 6 runs (16 atoms): from 75 s (24 k-points, spin-polarised, light settings) to 2.9 min (128 k-points) on 32 vCPUs, summing to 12 min.", "The learned potential PET-OMat, finite-difference Hessian to precondition DFT's relaxation, 3 runs (16 atoms): 9 to 13 s each on 4 vCPUs (AMD EPYC), summing to 31 s.", "VASP, optB86b-vdW relaxation, 3 runs (16 atoms): from 3.8 min (36 k-points, 4 steps) to 21 min (80 k-points, 11 steps) on 32 vCPUs (AMD EPYC), summing to 30 min.", "VASP, optB86b-vdW single point with band energies (16 atoms, 200 k-points, bands at 433 k-points): 16 min on 32 vCPUs (AMD EPYC).", "Together these used 31 vCPU-hours."]}}